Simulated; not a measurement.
{"formula": "GeO2", "space_group": "P3_121", "property": "band gap under pressure", "method": {"name": "r²SCAN, from cells of slightly less and more volume with the shape and atoms relaxed, at 0 K", "program": "dft", "known_error": "In our tests of r²SCAN on nine mostly stiff crystals without moments, the gap's dE/d ln V was on average 1.0 eV from the measured one and its dE/dP 7 meV per GPa, though a soft crystal's error per GPa can be many times that."}, "notes": ["The remaining notes are on the crystal's structure and ground state.", "A real form can lie above another if it is made at high pressure or temperature. DFT can also misrank two forms, as r²SCAN puts rutile above anatase, and hcp Co above bcc.", "The gap in r²SCAN is typically 20 to 30% too narrow, by our tests."], "structure": {"cell": {"a": 4.988, "c": 5.675}, "sites": [["Ge", "3a", 0.451, 0, "1/3"], ["O", "6c", 0.093, 0.6968, 0.4232]], "relaxed_in": "r²SCAN", "starting_structure": "a measured one from the Crystallography Open Database"}, "values": {"gap_slope_with_pressure_meV_per_GPa": 40.8, "gap_slope_with_log_volume_eV": -1.65, "least_direct_gap_slope_with_log_volume_eV": -1.02, "hydrostatic_bulk_modulus_GPa": 40.3}, "measured": ["The measured bulk modulus is 39.2 GPa, by x-ray diffraction under pressure, on a single crystal (Glinnemann et al., Zeitschrift für Kristallographie, 1992).", "Crystals usually soften as they warm, so a modulus that is measured at room temperature tends to lie below the true one at 0 K.", "Measured: bulk modulus 39.1 GPa (α-quartz).", "Measured: bulk modulus 30.5 GPa (quartz).", "Measured: bulk modulus 39.1 GPa (quartz structure, isothermal, neutron diffraction compression)."], "ground_state": {"method": "r²SCAN", "program": "dft", "energy_above_hull_meV_per_atom": 58, "band_gap_eV": 4.22, "magnetic_order": "none"}, "notes_on_the_results": {"notes": ["With 2% less and more volume (steps of 0.02 in ln V), and the shape and atoms relaxed, the pressure changes by +0.83 and −0.78 GPa, which is a bulk modulus of 40.3 GPa. Each 1% of volume changes a by 0.41% and c by 0.17%.", "The r²SCAN gap changes by +31 meV when squeezed and by −35 meV when stretched, so dE/d ln V is −1.65 eV and dE/dP is 40.8 meV per GPa.", "The least direct gap changes by +20 meV when squeezed and by −21 meV when stretched, so its dE/d ln V is −1.02 eV and its dE/dP is 25.3 meV per GPa.", "The remaining notes are on the crystal's structure and ground state.", "The crystal lies 58 meV per atom above another structure of this formula, one from the Materials Project in space group P4_2/mnm."]}, "run_times": {"this_property": ["r²SCAN relaxation in a fixed cell, 5 runs (9 atoms, 448 k-points): from 4 s (1 step) to 25 s (5 steps) on 16 vCPUs, summing to 57 s.", "r²SCAN single point with band energies, 3 runs (9 atoms, 100 k-points, bands at 26 k-points): 4 to 5 s each on 4 vCPUs (AMD EPYC), summing to 13 s.", "Together these used 16 vCPU-minutes."]}}